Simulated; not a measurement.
{"formula": "GeTe", "space_group": "Pnma", "property": "core-level binding energy in X-ray photoemission", "of": {"line": "Te 3d5/2"}, "method": {"name": "HSE06 without the valence electrons' spin–orbit coupling, with a core electron taken out of one atom in a supercell of 64 atoms, and the valence electrons relaxed (ΔSCF)", "program": "dft", "known_error": "In our tests without moments, this calculation in HSE06 put 15 measured lines of elements past Ti too low by 0.4 to 2.8 eV, so only differences between one element's crystals should be set against measurements."}, "notes": ["The hole leaves the supercell charged. The DFT code adds 0.10 eV for its periodic images, with the electrons' permittivity of 13.0 to 21.7 that it gives in r²SCAN.", "Counted from the valence band's top, an energy tells as much of that top as of the atom's charge, and a spectrum that is counted from the Fermi level would lie higher.", "If the valence band's top is mainly of the p states of Te, spin–orbit coupling would raise it, and the energy with it, by tenths of an eV.", "The energies are the calculation's own, with no measured line to set their scale. In the supercell, the DFT code's search for a lower state of the electrons was off. Satellites, vibrations and surfaces are left out."], "caution": "The crystal's structure or ground state is in some doubt; see the notes after the results.", "structure": {"cell": {"a": 11.815, "b": 4.14, "c": 4.635}, "sites": [["Ge", "4c", 0.1299, 0.25, 0.0945], ["Te", "4c", 0.358, 0.25, 0.9925]], "relaxed_in": "r²SCAN+rVV10", "starting_structure": "a calculated one from the Materials Project"}, "values": {"binding_energy_from_the_valence_band_top_eV": 569.64, "counted_from": "the valence band's top"}, "ground_state": {"method": "r²SCAN+rVV10", "program": "dft", "energy_above_hull_meV_per_atom": 57, "magnetic_order": "none"}, "notes_on_the_results": {"notes": ["The same calculation in plain r²SCAN gives 572.47 eV. Part of that difference is the core's own, and alike in all of the element's crystals.", "The energies include +0.08 eV, by which a finer search of the k-points moves their zero in the ground state's own functional.", "The remaining notes are on the crystal's structure and ground state.", "Started from a learned potential's guess instead, DFT relaxes the crystal into another form, with space group Pnma and 26.71 Å³ per atom, which is 15 meV per atom lower.", "The crystal lies 57 meV per atom above another structure of this formula, one from Alexandria in space group R-3m.", "Another structure of this formula, one from the Materials Project in space group R3m, lies 32 meV per atom below the crystal.", "In r²SCAN+rVV10, a gap as narrow as this crystal's is often half the real one, or less."]}, "run_times": {"this_property": ["HSE06 single point (8 atoms, 72 k-points): 25 s on 16 vCPUs (AMD EPYC).", "r²SCAN DFPT permittivity and Born charges with their ground state (8 atoms, 168 k-points, further k-points of its own for the field's response): 68 s on 16 vCPUs (AMD EPYC).", "pydefect, image-charge correction: 2 s on 4 vCPUs (AMD EPYC).", "HSE06 ΔSCF core-level binding energy from a ground state and a spin-polarised core-hole run (64 atoms, 9 k-points): 1.8 h on 32 vCPUs (Intel Xeon).", "r²SCAN+rVV10 single point (8 atoms, 72 k-points): 8 s on 4 vCPUs (AMD EPYC).", "r²SCAN single point (8 atoms, 72 k-points): 6 s on 4 vCPUs (AMD EPYC).", "r²SCAN ΔSCF core-level binding energy from a ground state and a spin-polarised core-hole run (64 atoms, 9 k-points): 2.4 min on 16 vCPUs (AMD EPYC).", "Together these used 59 vCPU-hours."]}}